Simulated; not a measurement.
{"material": "GaN/In₀.₁₈₇₅Al₀.₅Ga₀.₃₁₂₅N on GaN(0001)", "family": "junctions of wurtzite nitrides and oxides", "design": {"substrate": "GaN", "face": "0001", "first": "GaN", "second": "In0.1875Al0.5Ga0.3125N"}, "junction": "GaN/In₀.₁₈₇₅Al₀.₅Ga₀.₃₁₂₅N on GaN(0001)", "substrate": "GaN", "face": "0001", "method": "VASP. Each layer is strained to the substrate's lattice and relaxed in r²SCAN+rVV10. Its band edges are HSE06's, plus the shift that spin–orbit coupling gives the valence edge in r²SCAN. A superlattice of the two, relaxed in r²SCAN, lines them up. An alloy's conduction edge is the centre of its lowest unfolded valley.", "check_against_measurements": {"summary": "Against ten measured wurtzite junctions, all with GaN or ZnO as one side, changes in the barrier for holes were worse than predicting none. That comes from ScAlN on GaN, which missed a second-hand value (Jin et al., 2020, as quoted by Lonergan et al., 2026) by 0.79 eV. Our DFT code gives the same barrier within 0.01, and the cause is unchecked. Scandium was left out of these rules after that was seen. The other nine missed by 0.07 on average, where their measured barriers average only 0.11 and none is over 0.25, so they miss the bar too. Of four barriers for electrons, two came out at about half the measured value, and one at over twice it. Larger barriers are unchecked, and the gaps weren't scored.", "properties": {"barrier for electrons": {"bar": "missed, with only four measured junctions against the six needed, which were 0.18 eV off on barriers that average 0.33", "least_change_taken_as_resolved": "0.35 eV"}, "barrier for holes": {"bar": "missed, with an error in a change of 0.25 eV, or 0.09 without one junction with scandium, where predicting no change has 0.17 and the bar is half of that", "least_change_taken_as_resolved": "0.35 eV"}}, "failed": {"barrier for holes, counting one junction with scandium, which was then left out of the family": "an error in a change of 0.25 eV, against a bar of 0.09 and 0.17 for predicting no change"}}, "limits": "The atoms are at rest and the interfaces abrupt. Each layer is taken as coherent and uniform, whether or not it could be grown so. This method's gaps are mostly too small, by up to about 0.3 eV in cubic III–V compounds, 0.5 in cubic II–VI ones and 0.9 in ZnO, so it can close a narrow gap that is really open. On this polar face the layers' polarisation gives them fields. The barriers are the steps at the interfaces, without those. An alloy's small cell can split its top valence bands without any strain, which lifts its valence edge. The small cell also mixes the valleys, so the conduction edge can lie 0.3 eV above the cell's lowest level, and is then uncertain by about 0.1. The line-up is the mean over two cuts of the alloy's cell, of which the first is shown.", "definition": "A barrier is the step in energy that a carrier meets in passing from the first layer into the second, as the mean of the superlattice's two interfaces. For electrons it is the second layer's conduction edge less the first's, and for holes the first layer's valence edge less the second's.", "barriers_eV": {"HSE06": {"electrons": 0.021, "holes": 0.125}, "HSE06 with spin–orbit coupling": {"electrons": 0.021, "holes": 0.126}}, "alignment_as_calculated": "of type I, with both carriers in the first layer, though its smaller barrier is near enough to zero for the method's error to change the type", "fields_along_0001_in_the_superlattices_layers_MV_per_cm": [-0.5, 0.1], "first_layer": {"material": "GaN", "cell": "four atoms", "unstrained_a_by_Vegards_law_A": 3.182, "mean_strain_in_plane_percent": 0.0, "strain_along_growth_axis_percent": -0.0, "mean_tensile_stress_in_plane_GPa": 0.0, "mean_bond_lengths_A": {"Ga–N": 1.947}, "band_gap_eV": {"HSE06": 3.224, "HSE06 with spin–orbit coupling": 3.223}, "HSE06_valleys_above_conduction_edge_eV": {"Γ": [-0.0], "U": [2.18, 2.18, 2.18], "K": [3.11], "M": [3.15, 3.15, 3.15]}, "r2SCAN_splitting_of_top_two_valence_bands_eV": 0.004, "structure_before_relaxing": {"cell_A": [[3.182, 0.0, 0.0], [-1.591, 2.756, 0.0], [0.0, 0.0, 5.181]], "symbols": ["Ga", "N", "Ga", "N"], "positions_A": [[0.0, 1.837, 1.295], [0.0, 1.837, 3.238], [1.591, 0.919, 3.886], [1.591, 0.919, 0.648]]}, "structure_after_relaxing": {"cell_A": [[3.182, 0.0, 0.0], [-1.591, 2.756, 0.0], [0.0, 0.0, 5.181]], "symbols": ["Ga", "N", "Ga", "N"], "positions_A": [[0.0, 1.837, 1.291], [0.0, 1.837, 3.243], [1.591, 0.919, 3.881], [1.591, 0.919, 0.652]]}}, "second_layer": {"material": "In0.1875Al0.5Ga0.3125N", "cell": "one special quasirandom structure of 32 atoms", "unstrained_a_by_Vegards_law_A": 3.209, "mean_strain_in_plane_percent": -0.84, "strain_along_growth_axis_percent": 0.8, "mean_tensile_stress_in_plane_GPa": -3.3, "mean_bond_lengths_A": {"Al–N": 1.904, "Ga–N": 1.951, "In–N": 2.094}, "band_gap_eV": {"HSE06": 3.371, "HSE06 with spin–orbit coupling": 3.369}, "HSE06_valleys_above_conduction_edge_eV": {"Γ": [0.0], "U": [1.97, 1.9, 1.91], "K": [2.52], "M": [2.86, 2.9, 2.83]}, "r2SCAN_splitting_of_top_two_valence_bands_by_strain_and_the_cells_low_symmetry_eV": 0.08, "structure_before_relaxing": {"cell_A": [[6.364, 0.0, 0.0], [-3.182, 5.511, 0.0], [0.0, 0.0, 10.403]], "symbols": ["Al", "N", "Ga", "N", "Al", "N", "Ga", "N", "Al", "N", "In", "N", "Al", "N", "Ga", "N", "Al", "N", "Al", "N", "Ga", "N", "In", "N", "Al", "N", "Al", "N", "In", "N", "Ga", "N"], "positions_A": [[0.0, 1.837, 1.3], [0.0, 1.837, 3.251], [1.591, 0.919, 3.901], [1.591, 0.919, 0.65], [0.0, 1.837, 6.502], [0.0, 1.837, 8.452], [1.591, 0.919, 9.102], [1.591, 0.919, 5.851], [-1.591, 4.593, 1.3], [-1.591, 4.593, 3.251], [0.0, 3.674, 3.901], [0.0, 3.674, 0.65], [-1.591, 4.593, 6.502], [-1.591, 4.593, 8.452], [0.0, 3.674, 9.102], [0.0, 3.674, 5.851], [3.182, 1.837, 1.3], [3.182, 1.837, 3.251], [4.773, 0.919, 3.901], [4.773, 0.919, 0.65], [3.182, 1.837, 6.502], [3.182, 1.837, 8.452], [4.773, 0.919, 9.102], [4.773, 0.919, 5.851], [1.591, 4.593, 1.3], [1.591, 4.593, 3.251], [3.182, 3.674, 3.901], [3.182, 3.674, 0.65], [1.591, 4.593, 6.502], [1.591, 4.593, 8.452], [3.182, 3.674, 9.102], [3.182, 3.674, 5.851]]}, "structure_after_relaxing": {"cell_A": [[6.364, 0.0, 0.0], [-3.182, 5.511, 0.0], [0.0, 0.0, 10.433]], "symbols": ["Al", "N", "Ga", "N", "Al", "N", "Ga", "N", "Al", "N", "In", "N", "Al", "N", "Ga", "N", "Al", "N", "Al", "N", "Ga", "N", "In", "N", "Al", "N", "Al", "N", "In", "N", "Ga", "N"], "positions_A": [[0.015, 1.816, 1.326], [-0.008, 1.712, 3.185], [1.581, 0.901, 3.899], [1.599, 0.923, 0.677], [0.003, 1.837, 6.496], [0.082, 1.878, 8.387], [1.587, 0.929, 9.116], [1.556, 0.888, 5.883], [-1.606, 4.601, 1.273], [-1.717, 4.639, 3.14], [-0.025, 3.674, 3.896], [-0.007, 3.658, 0.743], [-1.604, 4.588, 6.532], [-1.61, 4.589, 8.463], [-0.021, 3.649, 9.17], [-0.124, 3.615, 6.001], [3.165, 1.835, 1.362], [3.199, 1.854, 3.265], [4.79, 0.926, 3.835], [4.761, 0.922, 0.884], [3.19, 1.859, 6.426], [3.082, 1.902, 8.384], [4.755, 0.964, 9.207], [4.822, 1.049, 5.746], [1.607, 4.581, 1.33], [1.712, 4.65, 3.227], [3.203, 3.683, 3.843], [3.187, 3.649, 0.724], [1.631, 4.603, 6.528], [1.588, 4.491, 8.629], [3.187, 3.653, 9.189], [3.33, 3.661, 5.733]]}}, "superlattice_before_relaxing": {"cell_A": [[6.364, 0.0, 0.0], [-3.182, 5.511, 0.0], [0.0, 0.0, 31.192]], "symbols": ["Ga", "N", "Ga", "N", "Ga", "N", "Ga", "N", "Ga", "N", "Ga", "N", "Ga", "N", "Ga", "N", "Ga", "N", "Ga", "N", "Ga", "N", "Ga", "N", "Ga", "N", "Ga", "N", "Ga", "N", "Ga", "N", "Ga", "N", "Ga", "N", "Ga", "N", "Ga", "N", "Ga", "N", "Ga", "N", "Ga", "N", "Ga", "N", "Al", "N", "Ga", "N", "Al", "N", "Ga", "N", "Al", "N", "In", "N", "Al", "N", "Ga", "N", "Al", "N", "Al", "N", "Ga", "N", "In", "N", "Al", "N", "Al", "N", "In", "N", "Ga", "N", "Al", "N", "Ga", "N", "Al", "N", "In", "N", "Al", "N", "Al", "N", "Al", "N", "Al", "N"], "positions_A": [[0.0, 1.837, 1.291], [-0.0, 1.837, 3.243], [1.591, 0.919, 3.881], [1.591, 0.919, 0.652], [0.0, 1.837, 6.471], [-0.0, 1.837, 8.423], [1.591, 0.919, 9.062], [1.591, 0.919, 5.833], [0.0, 1.837, 11.652], [-0.0, 1.837, 13.604], [1.591, 0.919, 14.243], [1.591, 0.919, 11.014], [-1.591, 4.593, 1.291], [-1.591, 4.593, 3.243], [-0.0, 3.674, 3.881], [0.0, 3.674, 0.652], [-1.591, 4.593, 6.471], [-1.591, 4.593, 8.423], [-0.0, 3.674, 9.062], [0.0, 3.674, 5.833], [-1.591, 4.593, 11.652], [-1.591, 4.593, 13.604], [-0.0, 3.674, 14.243], [0.0, 3.674, 11.014], [3.182, 1.837, 1.291], [3.182, 1.837, 3.243], [4.773, 0.919, 3.881], [4.773, 0.919, 0.652], [3.182, 1.837, 6.471], [3.182, 1.837, 8.423], [4.773, 0.919, 9.062], [4.773, 0.919, 5.833], [3.182, 1.837, 11.652], [3.182, 1.837, 13.604], [4.773, 0.919, 14.243], [4.773, 0.919, 11.014], [1.591, 4.593, 1.291], [1.591, 4.593, 3.243], [3.182, 3.674, 3.881], [3.182, 3.674, 0.652], [1.591, 4.593, 6.471], [1.591, 4.593, 8.423], [3.182, 3.674, 9.062], [3.182, 3.674, 5.833], [1.591, 4.593, 11.652], [1.591, 4.593, 13.604], [3.182, 3.674, 14.243], [3.182, 3.674, 11.014], [0.015, 1.816, 16.868], [-0.008, 1.712, 18.728], [1.581, 0.901, 19.441], [1.599, 0.923, 16.219], [0.003, 1.837, 22.038], [0.082, 1.878, 23.929], [1.587, 0.929, 24.659], [1.556, 0.888, 21.425], [-1.606, 4.601, 16.815], [-1.717, 4.639, 18.682], [-0.025, 3.674, 19.439], [-0.007, 3.658, 16.285], [-1.604, 4.588, 22.074], [-1.61, 4.589, 24.006], [-0.021, 3.649, 24.713], [-0.124, 3.615, 21.544], [3.165, 1.835, 16.904], [3.199, 1.854, 18.808], [4.79, 0.926, 19.377], [4.761, 0.922, 16.427], [3.19, 1.859, 21.969], [3.082, 1.902, 23.926], [4.755, 0.964, 24.75], [4.822, 1.049, 21.289], [1.607, 4.581, 16.873], [1.712, 4.65, 18.77], [3.203, 3.683, 19.386], [3.187, 3.649, 16.266], [1.631, 4.603, 22.071], [1.588, 4.491, 24.172], [3.187, 3.653, 24.731], [3.33, 3.661, 21.275], [0.015, 1.816, 27.302], [-0.008, 1.712, 29.161], [1.581, 0.901, 29.874], [1.599, 0.923, 26.653], [-1.606, 4.601, 27.248], [-1.717, 4.639, 29.115], [-0.025, 3.674, 29.872], [-0.007, 3.658, 26.719], [3.165, 1.835, 27.337], [3.199, 1.854, 29.241], [4.79, 0.926, 29.81], [4.761, 0.922, 26.86], [1.607, 4.581, 27.306], [1.712, 4.65, 29.203], [3.203, 3.683, 29.819], [3.187, 3.649, 26.7]]}, "superlattice_after_relaxing": {"cell_A": [[6.364, 0.0, 0.0], [-3.182, 5.511, 0.0], [0.0, 0.0, 31.192]], "symbols": ["Ga", "N", "Ga", "N", "Ga", "N", "Ga", "N", "Ga", "N", "Ga", "N", "Ga", "N", "Ga", "N", "Ga", "N", "Ga", "N", "Ga", "N", "Ga", "N", "Ga", "N", "Ga", "N", "Ga", "N", "Ga", "N", "Ga", "N", "Ga", "N", "Ga", "N", "Ga", "N", "Ga", "N", "Ga", "N", "Ga", "N", "Ga", "N", "Al", "N", "Ga", "N", "Al", "N", "Ga", "N", "Al", "N", "In", "N", "Al", "N", "Ga", "N", "Al", "N", "Al", "N", "Ga", "N", "In", "N", "Al", "N", "Al", "N", "In", "N", "Ga", "N", "Al", "N", "Ga", "N", "Al", "N", "In", "N", "Al", "N", "Al", "N", "Al", "N", "Al", "N"], "positions_A": [[-0.008, 1.798, 1.299], [0.0, 1.813, 3.253], [1.599, 0.912, 3.889], [1.591, 0.901, 0.628], [0.005, 1.834, 6.486], [0.005, 1.837, 8.446], [1.594, 0.917, 9.091], [1.599, 0.915, 5.847], [0.003, 1.843, 11.694], [0.002, 1.847, 13.655], [1.6, 0.93, 14.287], [1.593, 0.921, 11.05], [-1.614, 4.584, 1.309], [-1.6, 4.586, 3.259], [0.004, 3.663, 3.867], [0.0, 3.661, 0.799], [-1.584, 4.586, 6.485], [-1.586, 4.592, 8.445], [0.004, 3.674, 9.09], [0.005, 3.668, 5.834], [-1.586, 4.596, 11.694], [-1.586, 4.598, 13.656], [0.007, 3.683, 14.308], [0.004, 3.678, 11.049], [3.195, 1.827, 1.241], [3.189, 1.828, 3.216], [4.772, 0.909, 3.895], [4.778, 0.901, 0.551], [3.186, 1.831, 6.498], [3.186, 1.836, 8.454], [4.779, 0.918, 9.09], [4.774, 0.913, 5.851], [3.186, 1.842, 11.684], [3.186, 1.845, 13.638], [4.771, 0.927, 14.291], [4.779, 0.922, 11.049], [1.618, 4.594, 1.29], [1.607, 4.589, 3.247], [3.184, 3.658, 3.896], [3.186, 3.666, 0.562], [1.593, 4.586, 6.488], [1.595, 4.592, 8.447], [3.187, 3.676, 9.09], [3.186, 3.665, 5.851], [1.594, 4.597, 11.691], [1.593, 4.6, 13.65], [3.182, 3.677, 14.291], [3.186, 3.68, 11.049], [0.003, 1.826, 16.813], [-0.029, 1.719, 18.68], [1.575, 0.917, 19.392], [1.602, 0.935, 16.245], [-0.001, 1.845, 22.017], [0.078, 1.88, 23.912], [1.58, 0.928, 24.65], [1.549, 0.898, 21.389], [-1.607, 4.616, 16.806], [-1.718, 4.646, 18.668], [-0.02, 3.68, 19.403], [0.007, 3.687, 16.289], [-1.611, 4.594, 22.041], [-1.616, 4.593, 23.982], [-0.03, 3.652, 24.696], [-0.13, 3.621, 21.513], [3.183, 1.846, 16.844], [3.209, 1.863, 18.76], [4.785, 0.941, 19.366], [4.766, 0.93, 16.251], [3.18, 1.865, 21.95], [3.075, 1.902, 23.912], [4.751, 0.967, 24.736], [4.816, 1.057, 21.274], [1.612, 4.616, 16.843], [1.711, 4.676, 18.739], [3.199, 3.693, 19.353], [3.179, 3.676, 16.251], [1.622, 4.608, 22.053], [1.581, 4.494, 24.157], [3.183, 3.654, 24.715], [3.318, 3.666, 21.248], [0.006, 1.81, 27.303], [-0.021, 1.703, 29.169], [1.584, 0.897, 29.856], [1.593, 0.916, 26.655], [-1.613, 4.59, 27.256], [-1.723, 4.617, 29.136], [-0.009, 3.667, 29.881], [-0.015, 3.652, 26.71], [3.166, 1.832, 27.332], [3.206, 1.849, 29.24], [4.783, 0.894, 29.814], [4.757, 0.917, 26.846], [1.603, 4.573, 27.288], [1.71, 4.636, 29.174], [3.179, 3.675, 29.835], [3.185, 3.643, 26.686]]}, "run_times": ["r²SCAN+rVV10 relaxation of a strained layer in VASP, 2 runs (4 to 32 atoms): 84 to 1,036 s each on 16 vCPUs (AMD EPYC, Intel Xeon).", "r²SCAN and HSE06 levels of a strained layer in VASP, 2 runs (4 to 32 atoms): 319 to 2,452 s each on 16 vCPUs (AMD EPYC).", "r²SCAN levels of a strained layer, without and with spin–orbit coupling, in VASP, 2 runs (4 to 32 atoms): 88 to 551 s each on 16 vCPUs (AMD EPYC).", "r²SCAN relaxation of the superlattice in VASP, 2 runs (96 atoms): 1,599 to 3,920 s each on 60 vCPUs (AMD EPYC, Intel Xeon)."]}